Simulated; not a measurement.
{"formula": "K2BaCaSb2", "space_group": "Pmc2_1", "property": "Mössbauer parameters", "of": {"nucleus": "121Sb"}, "method": {"name": "r²SCAN+rVV10", "program": "dft", "known_error": "In our tests its isomer shifts missed 16 measured ones by 0.5 mm/s on average, and its quadrupole couplings missed 83 measured ones of various elements, three of them Sb's, by 10% in the median."}, "notes": ["The parameters are for atoms at rest. Velocities are for the γ ray of 37.13 keV. The coupling is eQVzz, for the ground level's tabulated quadrupole moment Q of −543 mb (Stone, IAEA, INDC(NDS)-0833, 2021). A site's number counts its element's sites in the structure's order.", "The isomer shift is against InSb, from the density at the nucleus by a straight line that is fitted to the measured shifts of 16 sites. In our tests that line put InSb itself at +0.47 mm/s, and not at zero. How well it ranks similar crystals hasn't been tested.", "Spin–orbit coupling is left out, which can move the gradients at and beside Sb. In our tests it moved some heavy elements' by next to nothing, and Bi's in Bi₂Se₃ by over half.", "The remaining notes are on the crystal's structure and ground state.", "The gap in r²SCAN+rVV10 is typically 20 to 30% too narrow, by our tests.", "With spin–orbit coupling a gap in r²SCAN+rVV10 is usually too narrow, so it needn't be nearer the real one than the gap without."], "structure": {"cell": {"a": 5.302, "b": 10.069, "c": 8.64}, "sites": [["K", "2a", 0, 0.1587, 0], ["K", "2b", 0.5, 0.0799, 0.3129], ["Ba", "2a", 0, 0.4434, 0.343], ["Ca", "2b", 0.5, 0.3155, 0.6909], ["Sb", "2a", 0, 0.1758, 0.5961], ["Sb", "2b", 0.5, 0.3864, 0.0562]], "relaxed_in": "r²SCAN+rVV10", "starting_structure": "a guess, made by putting other elements into another crystal's structure, and relaxing or resizing it with learned potentials"}, "values": {"sites": {"Sb1": {"isomer_shift_mm_per_s": 1.21, "quadrupole_coupling_mm_per_s": -1.57, "Vzz_1e21_V_per_m2": 3.58, "asymmetry": 0.38, "Vzz_axis": "at 59° to its shortest bond (to Ca)"}, "Sb2": {"isomer_shift_mm_per_s": 1.39, "quadrupole_coupling_mm_per_s": -1.66, "Vzz_1e21_V_per_m2": 3.78, "asymmetry": 0.28, "Vzz_axis": "at 32° to its shortest bond (to Ca)"}}, "mean_isomer_shift_mm_per_s": 1.3}, "ground_state": {"method": "r²SCAN+rVV10", "program": "dft", "energy_above_hull_meV_per_atom": 0, "magnetic_order": "none"}, "notes_on_the_results": {"notes": ["By Löwdin's projections, Sb1's valence shell holds 1.65 s and 4.48 p electrons, of which the p orbital along the axis of Vzz holds 1.47 electrons, and the two across it 1.50 each on average; Sb2's valence shell holds 1.59 s and 4.32 p electrons, of which the p orbital along the axis of Vzz holds 1.46 electrons, and the two across it 1.43 each on average. These counts move charge from anions to cations, so they compare only between sites with like neighbours, and to about 0.03 electron. In our tests an imbalance of under 0.2 electron followed the gradient poorly. In a few test crystals an s electron was worth about −19 mm/s of shift, and a p electron +1."]}, "run_times": {"this_property": ["r²SCAN+rVV10 single point with electric field gradients (12 atoms, 90 k-points): 97 s on 4 vCPUs (Intel Xeon).", "r²SCAN+rVV10 single point (12 atoms, 90 k-points): 2.0 min on 4 vCPUs (Intel Xeon).", "Together these used 15 vCPU-minutes."]}}